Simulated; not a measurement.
{"formula": "Ni2Si", "space_group": "Pnma", "property": "relaxed structure and ground state", "method": {"name": "PBEsol", "program": "VASP 6.6.1", "in_general": "The crystal is relaxed with density functional theory in VASP, a plane-wave PAW code, using PBEsol, a GGA functional, with spin. DFT starts from a learned potential's guess (PET-MAD or PET-OMat) where that lies near the starting structure, and from the starting structure too where the guess goes far. A few collinear magnetic orders are tried wherever a moment survives, and the relaxation keeps the starting symmetry unless such an order lowers it. All this is at 0 K, for perfectly ordered crystals, without zero-point energy, spin–orbit coupling, a Hubbard U or long-range dispersion forces. VASP gives the energies, forces and stresses, and our own optimiser moves the atoms and the cell, with the stress corrected for the finite cutoff."}, "structure": {"cell": {"a": 4.923, "b": 3.703, "c": 7.004}, "sites": [["Ni", "4c", 0.0421, 0.25, 0.2072], ["Ni", "4c", 0.1713, 0.25, 0.5602], ["Si", "4c", 0.2086, 0.25, 0.8866]], "relaxed_in": "PBEsol", "starting_structure": "a measured one from the Crystallography Open Database", "before_relaxation": {"space_group": "Pnma", "cell": {"a": 4.99, "b": 3.72, "c": 7.06}, "sites": [["Ni", "4c", 0.042, 0.25, 0.203], ["Ni", "4c", 0.175, 0.25, 0.563], ["Si", "4c", 0.237, 0.25, 0.886]]}}, "values": {"volume_Å3_per_atom": 10.64, "density_g_per_cm3": 7.57, "formation_energy_eV_per_atom": -0.625, "band_gap_eV": 0.0, "magnetic_order": "none"}, "measured": ["Measured at an unlisted temperature: a = 4.990 Å, b = 3.720 Å and c = 7.060 Å (Toman, Acta Crystallographica 5, 329, 1952; COD 2310985). The relaxed volume is 2.6% smaller. In the measured cell, the relaxed fractional coordinates put every atom within 0.15 Å of its measured place."], "notes_on_the_results": {"notes": ["Relaxed Ni₂Si: space group Pnma, 12 atoms in the primitive cell, 10.64 Å³ per atom, 7.57 g/cm³", "Neighbours: Ni1 has 5 Si (2 at 2.32, 1 at 2.39 and 2 at 2.55 Å) and 8 Ni at 2.53 to 2.68 Å. Ni2 has 5 Si (3 at 2.29, 1 at 2.31 and 1 at 2.67 Å) and 8 Ni at 2.55 to 2.68 Å. Si has 10 Ni at 2.29 to 2.67 Å. The shortest Si–Si distance is 3.12 Å.", "Formation energy: −0.625 eV per atom, from ferromagnetic fcc Ni (space group Fm-3m) and Si (space group Fd-3m).", "Magnetism: no moments. No lower state came from starting with parallel spins.", "Band gap (PBEsol): none, so it is a metal. The density of states at the Fermi level, averaged over about 0.1 eV, is 0.50 per eV per atom."]}, "run_times": {"this_calculation": ["VASP, PBEsol single point, 4 runs (12 atoms): from 53 s (200 k-points, light settings) to 1.8 min (200 k-points, spin-polarised, light settings) on 16 vCPUs, summing to 5.2 min.", "The learned potential PET-OMat, finite-difference Hessian to precondition DFT's relaxation, 2 runs (12 atoms): 10 to 11 s each on 4 vCPUs (AMD EPYC).", "VASP, PBEsol relaxation, 2 runs (12 atoms): 3.1 min (144 k-points, 3 steps) and 5.0 min (360 k-points, 4 steps) on 16 vCPUs.", "VASP, PBEsol single point with band energies (12 atoms, 336 k-points, bands at 180 k-points): 7.1 min on 16 vCPUs (AMD EPYC).", "Together these used 5.5 vCPU-hours."]}}